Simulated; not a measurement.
{"formula": "YTeS", "space_group": "Immm", "property": "plasma frequency and Fermi velocity", "method": {"name": "r²SCAN+rVV10", "program": "The DFT code and BoltzTraP2 26.3.1", "known_error": "In our tests on 28 metals, its plasma frequencies missed the measured ones by 13% in the median and were mostly too high, most of all in the magnets Fe and FeSn, at 1.7 and 2.6 times the measured."}, "notes": ["BoltzTraP2 interpolated the bands from 4098 irreducible k-points. The sums over the Fermi surface are at 300 K, without spin–orbit coupling. The plasma frequency is Drude's, unscreened. All electrons are taken to have one mean free path λ, which isn't calculated. Correlations that make electrons heavier are left out."], "caution": "Some of these results are doubtful; see the notes after them.", "values": {"plasma_frequency_eV": 4.36, "rms_fermi_velocity_1e5_m_per_s": 12.1, "resistivity_times_mean_free_path_1e-16_ohm_m2": 36.8, "lowest_plasma_frequency_eV": 0.22, "highest_plasma_frequency_eV": 7.25, "resistivity_times_mean_free_path_along_best_axis_1e-16_ohm_m2": 15.2, "resistivity_times_mean_free_path_along_worst_axis_1e-16_ohm_m2": null}, "structure": {"cell": {"a": 4.083, "b": 5.659, "c": 13.545}, "sites": [["Y", "4i", 0, 0, 0.3392], ["Te", "4g", 0, 0.2463, 0], ["S", "4j", 0.5, 0, 0.2134]], "relaxed_in": "r²SCAN+rVV10", "starting_structure": "a calculated one from the Alexandria database"}, "ground_state": {"method": "r²SCAN+rVV10", "program": "dft", "energy_above_hull_meV_per_atom": 46, "magnetic_order": "none"}, "notes_on_the_results": {"notes": ["The plasma frequency is 7.25 eV along b, 2.09 along a and 0.22 along c, with a root mean square of 4.36. On their own k-mesh, these sums have 0.13 states per eV and atom at the Fermi level.", "The resistivity times λ is 15.2 × 10⁻¹⁶ Ω m² along b, 64.4 along a and 5000 along c, with a harmonic mean of 36.8. A product of over 999 isn't given as a value, since it is only rough, and the k-mesh's noise can make it far too low.", "Its free electrons move almost only along one direction. Such a metal often opens a gap by a Peierls distortion, which needs a larger cell or less symmetry than the relaxation allows."]}, "run_times": {"this_property": ["r²SCAN+rVV10 single point with band energies (6 atoms, 320 k-points, bands at 93 k-points): 14 s on 4 vCPUs (AMD EPYC).", "r²SCAN+rVV10 single point with band energies, 9 runs (6 atoms, 320 k-points): from 10 s (bands at 221 k-points) to 22 s (bands at 2,049 k-points) on 16 vCPUs (AMD EPYC), summing to 2.2 min.", "BoltzTraP2, band interpolation and Boltzmann transport, 4 runs (6 atoms, 2 bands): from 4 s (221 irreducible k-points) to 11 s (1,513 irreducible k-points) on 4 vCPUs (Intel Xeon), summing to 24 s.", "BoltzTraP2, band interpolation and Boltzmann transport (6 atoms, 2 bands, 4,098 irreducible k-points): 49 s on 32 vCPUs (Intel Xeon).", "Together these used 64 vCPU-minutes."]}}